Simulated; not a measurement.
{"formula": "Sr2CrTaO6", "space_group": "I4/m", "property": "magnetic ground state among collinear orders", "method": {"name": "r²SCAN+U (U = 1 eV on Cr)", "program": "dft", "known_error": "On oxides and halides with a U in our tests, it told rightly whether a magnet has a net moment or is an antiferromagnet in 158 of 184, missed measured ordered moments by 0.3 μB on average, and gave an order to 10 of 11 that really have none. Its competing phases and elements may have used any of our builds. Put on one zero, their energies agreed within 0.13 meV per atom in nine of ten, but about one magnetic run in fifty ended in another state."}, "notes": ["The moments are spins alone, and a site's is that within a sphere whose radius is about 0.4 of its atom's shortest bond.", "The values with spin–orbit coupling rest on a further run, with no atom moved and the spins started along c. All the others leave it out.", "In our tests on oxides, the gap in r²SCAN with a U missed measured ones by 0.5 eV on average, and was about as often too wide as too narrow."], "caution": "Some of these results are doubtful; see the notes after them.", "structure": {"cell": {"a": 5.565, "c": 7.92}, "sites": [["Sr", "4d", 0, 0.5, 0.25], ["Cr", "2a", 0, 0, 0], ["Ta", "2b", 0, 0, 0.5], ["O", "4e", 0, 0, 0.2502], ["O", "8h", 0.223, 0.2774, 0]], "relaxed_in": "r²SCAN+U (U = 1 eV on Cr)", "starting_structure": "a calculated one from the Alexandria database"}, "values": {"magnetic_order": "antiferromagnetic", "kind_of_order_is_decided_in_this_method": true, "net_moment_μB_per_formula_unit": 0.0, "site_moments_μB": {"Cr": [2.38, -2.38]}, "with_spin_orbit": {"sizes_of_spin_moments_μB": {"Cr": 2.38}}, "without_it_on_the_same_k_points": {"sizes_of_spin_moments_μB": {"Cr": 2.38}}, "list_of_orders": [{"order": "the ground state's order (spins opposed in 3/5 of the Cr–Cr pairs at 5.57 Å and all at 5.59 Å)", "energy_meV_per_magnetic_atom": -20}, {"order": "spins opposed in 4/5 of the Cr–Cr pairs at 5.57 Å and none at 5.59 Å", "energy_meV_per_magnetic_atom": -19.2}, {"order": "spins opposed in 2/5 of the Cr–Cr pairs at 5.57 Å and all at 5.59 Å", "energy_meV_per_magnetic_atom": -16.8}, {"order": "spins opposed in 3/5 of the Cr–Cr pairs at 5.57 Å and none at 5.59 Å", "energy_meV_per_magnetic_atom": -16.6}, {"order": "parallel spins", "energy_meV_per_magnetic_atom": 0}]}, "ground_state": {"method": "r²SCAN+U", "program": "dft", "energy_above_hull_meV_per_atom": 0}, "notes_on_the_results": {"notes": ["By their coarse meshes of k-points, the list's energies can be several meV off.", "The crystal's relaxation began in space group P2_1/c with 20 atoms in the primitive cell, and ended within 0.03 Å of the higher symmetry of space group I4/m.", "Spins are parallel out to 5.56 Å, and opposed in all of the Cr–Cr pairs at 5.58 Å and in none at 7.87 Å. The spins form alternating (001) layers, 4.0 Å apart.", "This is the lowest state found from nine collinear starts. The list's distances and energies, per Cr, are from rougher runs with fewer k-points, on the structure relaxed from parallel spins. With the two compared states relaxed and with the full k-points, this state lies 21 meV per Cr below parallel spins. The list leaves out further states, from −10.4 up."]}}